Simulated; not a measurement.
{"formula": "PrCuSi", "space_group": "P6_3/mmc", "property": "Bader charges", "method": {"name": "r²SCAN, with Bader's analysis of the density", "program": "our DFT code", "known_error": "In our tests on ten compounds of lanthanides with 4f in the core, our DFT code's charge on the lanthanide was 0.03 to 0.08 e higher than VASP's, and no other element's differed by more."}, "notes": ["A Bader charge is not an oxidation state: in a salt it's usually smaller, and in an alloy it also counts how the atoms share the space.", "Our own script averages the atoms' charges, and gives any maximum of the density on a bond between two like atoms of a non-metal or metalloid to those atoms.", "Electrons between the atoms, as in an electride, count as an atom's unless the density has a maximum there.", "The remaining notes are on the crystal's structure and ground state.", "Pr is calculated as trivalent, with its 4f electrons held in the core, so their moment and levels are left out. Its PAW file is pslibrary's, regenerated with an added f projector that was set by agreement with VASP."], "caution": "The crystal's structure or ground state is in some doubt; see the notes after the results.", "structure": {"cell": {"a": 4.171, "c": 8.263}, "sites": [["Pr", "2a", 0, 0, 0], ["Cu", "2c", "1/3", "2/3", 0.25], ["Si", "2d", "1/3", "2/3", 0.75]], "relaxed_in": "r²SCAN", "starting_structure": "a measured one from the Crystallography Open Database"}, "values": {"mean_charges_e": {"Pr": 1.58, "Cu": -0.55, "Si": -1.03}, "mean_basin_volumes_Å3": {"Pr": 20.8, "Cu": 17.6, "Si": 23.8}}, "ground_state": {"method": "r²SCAN", "program": "our DFT code", "energy_above_hull_meV_per_atom": 0, "magnetic_order_without_4f_moments": "none"}, "notes_on_the_results": {"notes": ["The remaining notes are on the crystal's structure and ground state.", "Learned potentials relaxed some other structures of this formula and put them higher, and DFT didn't calculate them, so one may still be lower."]}, "run_times": {"this_property": ["Our DFT code, r²SCAN single point with Bader charges (6 atoms, 864 k-points): 20 s on 4 vCPUs (AMD EPYC)."]}}